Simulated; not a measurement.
{"formula": "Eu3BeO5", "space_group": "Pnma", "property": "orbital make-up of the electronic states", "method": {"name": "r²SCAN, with Löwdin's projections of the states", "program": "our DFT code", "known_error": "In our tests on 61 crystals, our DFT code and VASP agreed within 0.05 eV on a centre and 1 point on a share nine times in ten, but another choice of orbitals often changes a share by 10 to 60% of itself, and typically moves a centre by 0.1 eV, or by 0.3 for an early metal's d and 0.7 for a metal's p."}, "notes": ["Our DFT code projects the states on free atoms' orbitals, made orthogonal by Löwdin's method, and our own script averages over energy, so counts and shares are approximate.", "A shell's centre is the mean energy of the middle 80% of its filled states, over all its element's atoms, and its marks are the means around their 10% and 90% points. Its count includes its share of the bonds, so a formally empty shell has one too.", "What a shell has below the lowest energy that is counted, as in the 2s bands of N, O and F, is left out, so its count can be short.", "Energies are from the Fermi level, and states are counted down to −12 eV. A shell may have gaps between its marks, so its centre is a mean and needn't be a level. Weight in a distant band can pull a mark far out, and the centre too.", "Densities of states are of both spins, and are converged to about 5%, except beside narrow peaks and in dips. Those at the Fermi level are averaged over about 0.1 eV, so beside a steep edge they take in its tail.", "The rest of the states lies in shells that aren't named, such as most elements' outer s, or in no orbital, as between the atoms. Most metals' empty p shells aren't projected on, so their neighbours' counts and shares take in part of that weight.", "The d shell of Eu is wide enough to take in part of the neighbours' states, so its weight in the filled states and at the Fermi level can be too high.", "These states are calculated without spin–orbit coupling, which would split Eu 4f.", "The remaining notes are on the crystal's structure and ground state.", "A measured crystal that otherwise matches it is reported with a distortion to a lower symmetry, which the calculated one lacks.", "r²SCAN can make the volume of a compound of divalent Eu 5% too small. It also binds trivalent Eu too weakly, by about 0.6 eV for each Eu atom beyond its usual error, in our test against measurement.", "r²SCAN can choose the wrong magnetic order in a metal."], "caution": "The crystal's structure or ground state is in some doubt; see the notes after the results.", "values": {"filled_shells": {"Eu 5d": {"electrons_per_atom": 1.1, "centre_eV": -3.79, "lower_mark_eV": -5.4, "upper_mark_eV": -2.3}, "Eu 4f": {"electrons_per_atom": 6.4, "centre_eV": -0.88, "lower_mark_eV": -1.7, "upper_mark_eV": -0.4}, "O 2p": {"electrons_per_atom": 4.9, "centre_eV": -3.37, "lower_mark_eV": -5.2, "upper_mark_eV": -2.0}}, "states_at_the_fermi_level_per_eV_per_atom": 1.23, "mean_states_per_eV_per_atom_in_ranges_from_the_fermi_level": {"−1.5 to 0 eV": 1.39, "−0.3 to 0 eV": 0.37, "0 to 0.3 eV": 0.75, "0 to 1.5 eV": 0.15}, "shares_at_the_fermi_level_percent": {"Eu 4f": 93, "O 2p": 5, "Eu 5d": 1, "the rest": 1}, "states_at_the_fermi_level_per_eV_per_atom_of_its_element": {"Eu 5d": 0.036, "Eu 4f": 3.41, "O 2p": 0.12}}, "structure": {"cell": {"a": 9.437, "b": 7.171, "c": 6.49}, "sites": [["Eu", "4c", 0.0221, 0.25, 0.0921], ["Eu", "8d", 0.1718, 0.0212, 0.5813], ["Be", "4c", 0.3981, 0.25, 0.8072], ["O", "4c", 0.2248, 0.25, 0.8636], ["O", "4c", 0.2778, 0.25, 0.3379], ["O", "4c", 0.4892, 0.25, 0.0216], ["O", "8d", 0.0689, 0.5564, 0.1948]], "relaxed_in": "r²SCAN", "starting_structure": "a measured one from the Crystallography Open Database"}, "ground_state": {"method": "r²SCAN", "program": "our DFT code", "energy_above_hull_meV_per_atom": 0, "magnetic_order": "ferromagnetic"}, "notes_on_the_results": {"notes": ["Within 1.5 eV of the Fermi level the density of states, per eV and atom and averaged over about 0.1 eV, is highest (2.52) at −1.00 eV. It stays above half of that from −1.18 to −0.38 eV. Within 1.5 eV of the Fermi level it is lowest (0.000) at +1.45 eV.", "The remaining notes are on the crystal's structure and ground state.", "The crystal's relaxation began in space group P2_1/c with 36 atoms in the primitive cell, and ended within 0.03 Å of the higher symmetry of space group Pnma.", "Its Eu has a moment of about 6 μB, which marks it as trivalent, or nearly so. The real trivalent ion has no moment in its ground state, since its orbital moment, which is left out here, cancels its spin. r²SCAN also puts its one empty majority-spin 4f level at or just above the Fermi level, which closes any real gap or makes it far too narrow.", "r²SCAN puts europium's filled 4f states too high, which often closes a gap, and then makes its magnetic order unreliable. In that functional the crystal's electrons nearly fill whole bands, so the real one may well be a semiconductor."]}, "run_times": {"this_property": ["Our DFT code, r²SCAN single point with density of states (36 atoms, 120 k-points, 630-point k-mesh for the density of states, spin-polarised): 6.2 min on 16 vCPUs (AMD EPYC)."]}}